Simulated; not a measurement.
{"material": "amorphous P₂Ti₂O₉ on 4H-SiC", "family": "amorphous insulators on GaN and silicon carbide", "design": {"channel": "4H-SiC", "host": "P", "guest": "Ti", "share": 0.5, "nitrogen": 0}, "what": "one cell of amorphous P₂Ti₂O₉", "formula": "Ti16O72P16", "method": "Quenched from the melt with the learned potential PET-MAD, which also gave the vibrations, and relaxed with its cell in r²SCAN (our DFT code). The gap with vibrations is from one snapshot, so its difference from the gap at rest is noisy. A gap is at Γ. It passes over one filled level for every 20 anions, and up to as many empty ones that are spread over fewer than ten atoms. The optical permittivity is from r²SCAN in VASP.", "check_against_measurements": {"summary": "Barriers for holes were compared with 18 photoemission values from three groups, mostly of simple oxides on GaN. A change of insulator within one group's values was 0.63 eV off, against 1.03 eV for predicting no change, but among the metal oxides alone it was hardly better than predicting no change. Barriers for electrons failed the same check (1.6 eV off, no better than no change), and oxynitrides, the interface's own dipole and the other properties are unchecked.", "properties": {"barrier for holes": {"bar": "missed, with an error in a change of 0.63 eV, where 0.5 was allowed and predicting no change gives 1.03", "least_change_taken_as_resolved": "0.65 eV"}}, "failed": {"barrier for electrons": "an error in a change of 1.63 eV, against a bar of 0.50 and 1.60 for predicting no change"}}, "known_limit": "Against 12 measured cases on GaN and SiC, ten of this method's conduction edges were within about 0.8 eV, as often high as low. MgO's was about 3 eV too low, and that of an oxide of Al and Ti 1.5 eV too high. So a change in the barrier for electrons between insulators was no better than predicting none.", "caveats": ["By our own rule, a cell is partly crystallised if its cations' strongest Bragg peak is over half a perfect crystal's. Glassy ones have 0.15 to 0.4 of it, and some lie between.", "The hybrid's gaps of these glasses can miss those of real films by about 2 eV either way. Silica's is 9.9 eV against a measured 8.9 (Afanas'ev and Stesmans, 2000), and MgO's barriers on GaN are 2.3 eV for holes and 0.1 for electrons, against a measured 1.2 and 2.8 (Supardan and colleagues, 2019)."], "quench_ps": 14.4, "partly_crystallised": false, "density_g_cm3": 2.546, "optical_permittivity_zz": 3.245, "gap_ev": {"r2scan": 3.188, "hse06": 4.4, "dielectric_dependent_pbe0": 5.762, "dielectric_dependent_pbe0_with_vibrations": 5.558}, "cations": {"P": {"anions_around": 4.0, "median_bond_angstrom": 1.538}, "Ti": {"anions_around": 5.0, "median_bond_angstrom": 1.897}}, "largest_force_left_ev_angstrom": 0.017, "structure_from_learned_potential": {"lattice_angstrom": [[11.678, 0.0, 0.0], [0.0, 11.678, 0.0], [0.0, 0.0, 11.678]], "sites_fractional": [["P", 0.3736, 0.5755, 0.7422], ["P", 0.094, 0.2025, 0.2646], ["O", 0.6721, 0.8005, 0.6337], ["O", 0.3016, 0.2579, 0.4367], ["O", 0.9724, 0.1352, 0.2593], ["O", 0.8632, 0.8416, 0.7532], ["O", 0.8924, 0.4676, 0.549], ["Ti", 0.6915, 0.8493, 0.7884], ["O", 0.7301, 0.0928, 0.4716], ["O", 0.6633, 0.4399, 0.2982], ["P", 0.3639, 0.8534, 0.2572], ["O", 0.1196, 0.4981, 0.0231], ["O", 0.3795, 0.2474, 0.8232], ["Ti", 0.1456, 0.3526, 0.0132], ["P", 0.9235, 0.2111, 0.9843], ["P", 0.8485, 0.1464, 0.2074], ["O", 0.7159, 0.5941, 0.4895], ["O", 0.7054, 0.5872, 0.0368], ["O", 0.5334, 0.8553, 0.8008], ["O", 0.7051, 0.6996, 0.8495], ["O", 0.3921, 0.2612, 0.2299], ["P", 0.9037, 0.5983, 0.259], ["Ti", 0.1912, 0.9639, 0.6863], ["O", 0.4806, 0.3369, 0.5383], ["Ti", 0.4403, 0.2976, 0.3896], ["O", 0.0844, 0.2843, 0.3661], ["O", 0.9824, 0.101, 0.9821], ["Ti", 0.1985, 0.992, 0.4098], ["O", 0.7215, 0.9315, 0.9296], ["O", 0.5111, 0.416, 0.137], ["O", 0.1783, 0.1067, 0.2864], ["O", 0.4645, 0.232, 0.034], ["O", 0.6555, 0.1435, 0.0613], ["O", 0.8883, 0.8168, 0.5402], ["Ti", 0.1147, 0.764, 0.257], ["O", 0.0267, 0.7205, 0.6634], ["Ti", 0.4524, 0.3066, 0.6811], ["Ti", 0.7709, 0.4643, 0.4342], ["O", 0.2703, 0.8601, 0.7647], ["O", 0.516, 0.9662, 0.061], ["O", 0.1362, 0.109, 0.5141], ["O", 0.864, 0.3308, 0.7085], ["Ti", 0.7491, 0.3394, 0.8215], ["Ti", 0.7383, 0.7543, 0.511], ["O", 0.8045, 0.0317, 0.1744], ["O", 0.0761, 0.7487, 0.1098], ["O", 0.2753, 0.7533, 0.2677], ["Ti", 0.1033, 0.6117, 0.7447], ["O", 0.3263, 0.9203, 0.1469], ["O", 0.8615, 0.2347, 0.1086], ["O", 0.7974, 0.6721, 0.2686], ["O", 0.4225, 0.6779, 0.6772], ["O", 0.2128, 0.1093, 0.7598], ["P", 0.5953, 0.1265, 0.7387], ["O", 0.244, 0.931, 0.5485], ["P", 0.5499, 0.483, 0.2534], ["Ti", 0.6767, 0.9714, 0.0641], ["O", 0.5522, 0.6081, 0.2263], ["O", 0.7313, 0.3124, 0.4742], ["O", 0.3855, 0.8203, 0.9727], ["Ti", 0.6436, 0.7457, 0.2508], ["O", 0.3318, 0.0334, 0.9645], ["O", 0.4385, 0.4618, 0.7296], ["P", 0.952, 0.4028, 0.6442], ["O", 0.3727, 0.622, 0.8654], ["O", 0.6662, 0.812, 0.3884], ["O", 0.5742, 0.2089, 0.3696], ["O", 0.8868, 0.4872, 0.3273], ["O", 0.7575, 0.4915, 0.8481], ["P", 0.2576, 0.2307, 0.781], ["Ti", 0.1645, 0.254, 0.5111], ["Ti", 0.4005, 0.7837, 0.8161], ["O", 0.3092, 0.37, 0.0614], ["O", 0.1107, 0.6673, 0.8808], ["O", 0.1782, 0.2983, 0.86], ["O", 0.8221, 0.2243, 0.8995], ["O", 0.6338, 0.2589, 0.7264], ["O", 0.5596, 0.1249, 0.8739], ["O", 0.3412, 0.9407, 0.3526], ["O", 0.2466, 0.5549, 0.7017], ["O", 0.0086, 0.6618, 0.316], ["O", 0.6281, 0.322, 0.9376], ["P", 0.5834, 0.2073, 0.9771], ["P", 0.6994, 0.1985, 0.4134], ["P", 0.9487, 0.83, 0.6574], ["O", 0.1008, 0.8925, 0.3429], ["O", 0.8921, 0.6352, 0.9298], ["O", 0.0061, 0.4875, 0.7309], ["O", 0.0354, 0.9297, 0.6642], ["O", 0.4875, 0.1339, 0.6667], ["O", 0.4533, 0.4513, 0.3379], ["O", 0.0485, 0.3279, 0.5979], ["P", 0.3907, 0.9414, 0.0255], ["P", 0.4133, 0.322, 0.1193], ["O", 0.679, 0.0331, 0.723], ["O", 0.1159, 0.2659, 0.1537], ["P", 0.7604, 0.6062, 0.9255], ["O", 0.273, 0.285, 0.6563], ["Ti", 0.027, 0.6303, 0.0148], ["O", 0.9378, 0.5666, 0.1384], ["O", 0.4843, 0.8131, 0.2527], ["O", 0.9912, 0.3231, 0.9727], ["O", 0.7742, 0.2139, 0.2932], ["O", 0.6882, 0.8362, 0.1422]]}, "structure_after_r2scan": {"lattice_angstrom": [[11.496, 0.244, -0.077], [0.244, 11.692, -0.704], [-0.077, -0.704, 11.758]], "sites_fractional": [["P", 0.376, 0.5588, 0.738], ["P", 0.1067, 0.2067, 0.2618], ["O", 0.6786, 0.7865, 0.6213], ["O", 0.2887, 0.3363, 0.4506], ["O", 0.9923, 0.1315, 0.2367], ["O", 0.8646, 0.8291, 0.749], ["O", 0.8914, 0.4658, 0.5574], ["Ti", 0.6918, 0.8394, 0.7797], ["O", 0.7185, 0.1028, 0.4547], ["O", 0.6877, 0.4296, 0.2826], ["P", 0.3658, 0.8506, 0.234], ["O", 0.1215, 0.5063, 0.0308], ["O", 0.3787, 0.2417, 0.828], ["Ti", 0.1438, 0.3583, 0.024], ["P", 0.9273, 0.2191, 0.9843], ["P", 0.8632, 0.1465, 0.197], ["O", 0.7136, 0.5878, 0.4748], ["O", 0.6826, 0.6456, 0.054], ["O", 0.5304, 0.8543, 0.78], ["O", 0.6902, 0.6933, 0.8451], ["O", 0.3765, 0.2759, 0.2393], ["P", 0.9157, 0.6039, 0.2687], ["Ti", 0.1893, 0.955, 0.6795], ["O", 0.4798, 0.2772, 0.5391], ["Ti", 0.4359, 0.3129, 0.3954], ["O", 0.0771, 0.2871, 0.371], ["O", 0.9972, 0.1122, 0.9645], ["Ti", 0.2129, 0.0009, 0.4031], ["O", 0.7182, 0.916, 0.9321], ["O", 0.5074, 0.4116, 0.1554], ["O", 0.1988, 0.1152, 0.2829], ["O", 0.4616, 0.2231, 0.0465], ["O", 0.6615, 0.1438, 0.0633], ["O", 0.8911, 0.7978, 0.5331], ["Ti", 0.1138, 0.7732, 0.2549], ["O", 0.0343, 0.7072, 0.6583], ["Ti", 0.4506, 0.2803, 0.6838], ["Ti", 0.786, 0.4589, 0.426], ["O", 0.2703, 0.8491, 0.7457], ["O", 0.5113, 0.9744, 0.0647], ["O", 0.169, 0.1308, 0.5024], ["O", 0.8399, 0.3491, 0.7145], ["Ti", 0.7343, 0.3396, 0.8355], ["Ti", 0.7357, 0.7471, 0.4863], ["O", 0.8224, 0.031, 0.1537], ["O", 0.0527, 0.7591, 0.115], ["O", 0.2758, 0.7559, 0.2427], ["Ti", 0.1005, 0.6061, 0.7505], ["O", 0.3188, 0.9215, 0.1371], ["O", 0.8641, 0.2358, 0.1084], ["O", 0.8095, 0.6856, 0.2936], ["O", 0.4191, 0.6483, 0.6656], ["O", 0.2121, 0.1061, 0.7535], ["P", 0.5968, 0.1066, 0.7445], ["O", 0.236, 0.9312, 0.5361], ["P", 0.5663, 0.4798, 0.2685], ["Ti", 0.6766, 0.9713, 0.0685], ["O", 0.5613, 0.6031, 0.2513], ["O", 0.7243, 0.3233, 0.4707], ["O", 0.3879, 0.8293, 0.9537], ["Ti", 0.6469, 0.7457, 0.2311], ["O", 0.3197, 0.0419, 0.9743], ["O", 0.4458, 0.4428, 0.7249], ["P", 0.9371, 0.4048, 0.6561], ["O", 0.3826, 0.6233, 0.8584], ["O", 0.6428, 0.8057, 0.3805], ["O", 0.5775, 0.2232, 0.3398], ["O", 0.9076, 0.4976, 0.3323], ["O", 0.7295, 0.4923, 0.8881], ["P", 0.2548, 0.2279, 0.7835], ["Ti", 0.1632, 0.2794, 0.5144], ["Ti", 0.4047, 0.7773, 0.7983], ["O", 0.3079, 0.3751, 0.0702], ["O", 0.0985, 0.6668, 0.8902], ["O", 0.1722, 0.3002, 0.8661], ["O", 0.8243, 0.2319, 0.8983], ["O", 0.6303, 0.2379, 0.7372], ["O", 0.5589, 0.1133, 0.8773], ["O", 0.3567, 0.9372, 0.3428], ["O", 0.245, 0.5351, 0.7059], ["O", 0.0281, 0.6662, 0.3169], ["O", 0.6176, 0.315, 0.9514], ["P", 0.5818, 0.2014, 0.9848], ["P", 0.6964, 0.2067, 0.4], ["P", 0.9502, 0.8154, 0.6516], ["O", 0.1001, 0.913, 0.3344], ["O", 0.8723, 0.6425, 0.945], ["O", 0.9928, 0.4929, 0.7476], ["O", 0.0321, 0.9179, 0.6622], ["O", 0.488, 0.1047, 0.6715], ["O", 0.486, 0.4555, 0.3673], ["O", 0.0341, 0.3174, 0.6139], ["P", 0.3855, 0.9496, 0.0228], ["P", 0.4079, 0.3233, 0.1316], ["O", 0.6885, 0.0139, 0.7273], ["O", 0.1259, 0.2728, 0.1608], ["P", 0.7388, 0.624, 0.9395], ["O", 0.2709, 0.2784, 0.6652], ["Ti", 0.0139, 0.6314, 0.0202], ["O", 0.9311, 0.5687, 0.1417], ["O", 0.4842, 0.8004, 0.2076], ["O", 0.9848, 0.3355, 0.9903], ["O", 0.7939, 0.2129, 0.2961], ["O", 0.6972, 0.8591, 0.1622]]}, "run_times": ["r²SCAN and HSE06 on the channel's crystal in our DFT code (8 atoms): 8 s on 16 vCPUs (Intel Xeon).", "melt, quench and vibrations of the glass with PET-MAD, 6 runs (104 atoms): 1,196 to 1,385 s each on 4 vCPUs (Intel Xeon).", "r²SCAN relaxation of the glass in our DFT code, 6 runs (104 atoms): 151 to 1,055 s each on 16 vCPUs (AMD EPYC, Intel Xeon).", "levels of the glass in our DFT code, once with HSE06 and twice with dielectric-dependent PBE0, 6 runs (104 atoms): 420 to 605 s each on 16 vCPUs (AMD EPYC, Intel Xeon).", "melt and quench of the insulator on the channel with PET-MAD, 10 runs (284 atoms): 857 to 1,917 s each on 16 vCPUs (AMD EPYC, Intel Xeon).", "r²SCAN relaxation of the stack in our DFT code, 10 runs (380 atoms): 222 to 725 s each on 16 vCPUs (AMD EPYC, Intel Xeon)."]}